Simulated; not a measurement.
{"formula": "Be2TeSe", "space_group": "I-42d", "property": "second-order optical susceptibility", "method": {"name": "r²SCAN perturbation theory to third order, for the electrons at low frequency with the ions held", "program": "The DFT code, with our own scripts for the figures over directions", "known_error": "In our tests on 17 crystals with gaps over 1.5 eV in r²SCAN, a main entry was typically 15% from the one measured with infrared light and at worst 3 times it, in NaNO₂, and small entries were far rougher."}, "notes": ["The response has local fields but no excitons, and keeps r²SCAN's own gap, which is about 2.6 eV on its k-mesh, though a mesh can miss the band edges.", "d is half of χ⁽²⁾, in Voigt's notation with x, y and z along a, b and c. Symmetry, and Kleinman's at low frequency, gives the entries that aren't listed, and all change sign in the inverted crystal.", "A powder's d is Kurtz and Perry's root mean square over orientations, which ignores phase matching. The largest d is a size, without its sign.", "A direction in square brackets is a lattice vector's.", "The values leave out spin–orbit coupling.", "The remaining notes are on the crystal's structure and ground state.", "The gap in r²SCAN is typically 20 to 30% too narrow, by our tests.", "With spin–orbit coupling a gap in r²SCAN is usually too narrow, so it needn't be nearer the real one than the gap without."], "structure": {"cell": {"a": 5.412, "c": 10.811}, "sites": [["Be", "8d", 0.2779, 0.25, 0.125], ["Te", "4a", 0, 0, 0], ["Se", "4b", 0, 0, 0.5]], "relaxed_in": "r²SCAN", "starting_structure": "a calculated one from the Alexandria database"}, "values": {"powder_d_pm_per_V": 3.93, "largest_d_with_pump_and_harmonic_polarised_alike_pm_per_V": 5.36, "light_polarised_for_that_d": "along [221]", "d_pm_per_V": {"d14": -4.64}, "refractive_indices_for_light_polarised": {"across c": 2.513, "along c": 2.517}, "miller_ratio_pm_per_V": 0.026}, "ground_state": {"method": "r²SCAN", "program": "dft", "energy_above_hull_meV_per_atom": 28, "magnetic_order": "none"}, "notes_on_the_results": {"notes": ["Miller's ratio is the powder's d over the cube of the mean linear susceptibility. The run bounds its own numerical error at 0.01 pm/V in an entry of d."]}, "run_times": {"this_property": ["r²SCAN DFPT Raman tensors and χ⁽²⁾ with their ground state (8 atoms, 5×5×5 k-mesh, 7×7×7 k-mesh for the density and further k-points of its own for the field's response): 49 s on 16 vCPUs (AMD EPYC)."]}}